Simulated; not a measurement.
{"formula": "Gd6IrCl10", "space_group": "P-1", "property": "refractive index and optical absorption", "method": {"name": "r²SCAN+rVV10 by independent particles, moved to HSE06's gap, without excitons, local fields, phonons or spin–orbit coupling", "program": "dft", "known_error": "We have no test on magnets, and in our tests on 54 other crystals with direct gaps over 1.2 eV, it missed the refractive index measured below the gap by 3% on average."}, "notes": ["The onsets share the error of HSE06's gap. We have no test on such crystals, and in our tests on nine compounds of Pd, Pt or Ir without moments, none an oxide, fluoride or chloride, HSE06 missed the measured gap by 0.3 eV on average, either way.", "The remaining notes are on the crystal's structure and ground state.", "r²SCAN+rVV10 can choose the wrong magnetic order, or give one to a crystal that really has none."], "caution": "Some of these results are doubtful; see the notes after them.", "values": {"refractive_index_at_long_wavelengths": 2.59, "electronic_permittivity": 6.72, "refractive_index_at_589_nm": 2.29, "refractive_index_at_589_nm_by_polarisation": {"at 42° from b": 2.17, "at 48° from c": 2.24, "at 32° from a": 2.48}, "birefringence_at_long_wavelengths": 0.365, "birefringence_at_589_nm": 0.313, "abbe_number": null, "onset_of_direct_absorption_at_1_per_μm_eV": 0.68, "onset_above_band_gap_eV": 0.11, "onset_of_direct_absorption_at_10_per_μm_eV": 1.52, "direct_absorption_at_589_nm_per_μm": 13, "efficiency_of_an_ideal_solar_cell_0.5_μm_thick_by_direct_absorption_percent": 15.3}, "structure": {"cell": {"a": 7.129, "b": 8.873, "c": 8.8, "alpha": 110.61, "beta": 108.24, "gamma": 96.95}, "sites": [["Gd", "2i", 0.018, 0.8925, 0.6861], ["Gd", "2i", 0.1398, 0.7463, 0.0539], ["Gd", "2i", 0.3911, 0.2057, 0.1618], ["Ir", "1a", 0, 0, 0], ["Cl", "2i", 0.0984, 0.836, 0.3745], ["Cl", "2i", 0.1868, 0.6339, 0.7316], ["Cl", "2i", 0.2565, 0.4568, 0.0771], ["Cl", "2i", 0.3789, 0.2895, 0.4809], ["Cl", "2i", 0.4412, 0.0765, 0.8267]], "relaxed_in": "r²SCAN+rVV10", "starting_structure": "a guess, made by putting other elements into another crystal's structure, and relaxing or resizing it with learned potentials"}, "ground_state": {"method": "r²SCAN+rVV10", "program": "dft", "energy_above_hull_meV_per_atom": 20, "magnetic_order": "antiferromagnetic"}, "notes_on_the_results": {"notes": ["Every transition is moved up by 0.39 eV, which makes the least direct gap 0.68 eV, as in HSE06. The band gap in HSE06 is 0.56 eV, and without phonons nothing is absorbed between the two.", "The transition across r²SCAN+rVV10's least direct gap is weak: its Kane energy 2|p|²/m is 0.02 eV, as a mean over polarisations. No transition at that point up to 3.0 eV higher has a mean Kane energy of 1 eV.", "Some polarisation reaches 1 per μm at 0.68 eV, and at 1.12 eV all of them do, a spread of 0.44 eV. The first polarisation lies at 8° from a and the last at 29° from a, 22° apart. In between, the strongest absorption falls back to 0.01 per μm, at 0.88 eV.", "Up to 8 eV, the mean ε₂, smoothed by 0.1 eV, has peaks of 3.5 at 1.8 eV, 3.5 at 4.5 eV and 4.2 at 6.8 eV.", "Light of 589 nm lies above the direct gap, so the index there is the real part of a complex one, which we haven't tested and which can change fast with the wavelength. The mean index doesn't rise from 656 nm to 486, where it is 2.35 and 2.18, so it has no Abbe number.", "Sunlight (AM1.5G) offers 64.1 mA/cm² above the band gap of 0.56 eV, of which a film 500 nm thick on a mirror, with no reflection at its front, absorbs 56.2 by direct transitions. With only the radiative loss of a perfect absorber with that gap, a film's efficiency would be 15.3%. That is as uncertain as the absorption near the edge.", "The shift exceeds the gap that it corrects, so the strength of the absorption near the edge is uncertain. Where that absorption is strong, the index is uncertain too, even at long wavelengths. In a magnet one shift for all transitions is crude, and those within an ion's own shell, which colour many such crystals, are missing. If p, d or f levels of Ir form a band edge, spin–orbit coupling mixes them, which can brighten a weak or forbidden transition, though not one that parity forbids, and can shrink the spread between polarisations. r²SCAN+rVV10 misplaces the f levels of Gd, so the transitions from or to them are unreliable.", "The remaining notes are on the crystal's structure and ground state.", "The ground state's band edges weren't searched for again with spin–orbit coupling, so its gap with that may be too wide.", "In r²SCAN+rVV10, a gap as narrow as this crystal's is often half the real one, or less."]}, "run_times": {"this_property": ["HSE06 single point with band energies, 3 runs (34 atoms, 6 k-points, spin-polarised): from 2.5 min (bands at 7 k-points) to 6.4 min (bands at 14 k-points) on 32 vCPUs (Intel Xeon), summing to 12 min.", "PBEsol+U single point, 2 runs (34 atoms, 4 k-points, spin-polarised): 21 to 24 s each on 4 vCPUs (Intel Xeon).", "PBEsol+U search for the lowest filling of the orbitals (34 atoms, 4 k-points, spin-polarised, light settings): 2.5 min on 4 vCPUs (Intel Xeon).", "r²SCAN+rVV10 single point with independent-particle optics (34 atoms, 126 k-points, 518 bands, k·p interpolation between the k-points, spin-polarised): 13 min on 32 vCPUs (Intel Xeon).", "r²SCAN+rVV10 single point with independent-particle optics (34 atoms, 126 k-points, 1 k-point for the optics, 197 empty bands, spin-polarised): 25 min on 32 vCPUs (Intel Xeon).", "Together these used 27 vCPU-hours."]}}